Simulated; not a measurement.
{"formula": "NbIBrCl2", "space_group": "Immm", "property": "orbital make-up of the electronic states", "method": {"name": "r²SCAN+rVV10, with Löwdin's projections of the states", "program": "our DFT code", "known_error": "In our tests on 61 crystals, our DFT code and VASP agreed within 0.05 eV on a centre and 1 point on a share nine times in ten, but another choice of orbitals often changes a share by 10 to 60% of itself, and typically moves a centre by 0.1 eV, or by 0.3 for an early metal's d and 0.7 for a metal's p."}, "notes": ["Our DFT code projects the states on free atoms' orbitals, made orthogonal by Löwdin's method, and our own script averages over energy, so counts and shares are approximate.", "A shell's centre is the mean energy of the middle 80% of its filled states, over all its element's atoms, and its marks are the means around their 10% and 90% points. Its count includes its share of the bonds, so a formally empty shell has one too.", "Energies are from the valence-band top, and states are counted down to −17 eV. A shell may have gaps between its marks, so its centre is a mean and needn't be a level. Weight in a distant band can pull a mark far out, and the centre too.", "The shares of the highest filled and the lowest empty state are means over any states that are degenerate with them. Those within 0.3 eV can differ, since a flatter band nearby can outweigh that state.", "The rest of the states lies in shells that aren't named, such as most elements' outer s, or in no orbital, as between the atoms. Most metals' empty p shells aren't projected on, so their neighbours' counts and shares take in part of that weight.", "These states are calculated without spin–orbit coupling, which would split Br 4p and I 5p.", "The remaining notes are on the crystal's structure and ground state.", "The gap of a halide in r²SCAN+rVV10 is typically 25 to 35% too narrow, by our tests."], "structure": {"cell": {"a": 7.266, "b": 8.121, "c": 9.734}, "sites": [["Nb", "4e", 0.2181, 0, 0], ["I", "4i", 0, 0, 0.231], ["Br", "4j", 0.5, 0, 0.1816], ["Cl", "8n", 0.2369, 0.2852, 0]], "relaxed_in": "r²SCAN+rVV10", "starting_structure": "a calculated one from the Open Quantum Materials Database"}, "values": {"filled_shells": {"Nb 4d": {"electrons_per_atom": 3.8, "centre_eV": null, "lower_mark_eV": null, "upper_mark_eV": 0.0}, "I 5p": {"electrons_per_atom": 4.9, "centre_eV": -2.41, "lower_mark_eV": -4.2, "upper_mark_eV": -1.0}, "Br 4p": {"electrons_per_atom": 5.3, "centre_eV": -2.52, "lower_mark_eV": -4.2, "upper_mark_eV": -1.2}, "Cl 3p": {"electrons_per_atom": 5.3, "centre_eV": -2.92, "lower_mark_eV": -4.5, "upper_mark_eV": -1.4}}, "shares_within_0.3_eV_of_the_valence_band_top_percent": {"Nb 4d": 79, "Br 4p": 9, "I 5p": 8, "Cl 3p": 1, "the rest": 3}, "shares_within_0.3_eV_of_the_conduction_band_bottom_percent": {"Nb 4d": 68, "Cl 3p": 19, "I 5p": 7, "Br 4p": 3, "the rest": 3}, "shares_of_the_highest_filled_state_percent": {"Nb 4d": 77, "Br 4p": 15, "I 5p": 2, "Cl 3p": 1, "the rest": 4}, "shares_of_the_lowest_empty_state_percent": {"Nb 4d": 68, "Cl 3p": 18, "I 5p": 7, "Br 4p": 3, "the rest": 4}}, "ground_state": {"method": "r²SCAN+rVV10", "program": "our DFT code", "energy_above_hull_meV_per_atom": 6, "magnetic_order": "none"}, "notes_on_the_results": {"notes": ["Part of Nb 4d lies far down, among the s bands, which pull its lower mark down to −8.6 eV, and can pull its centre too, which comes out at −2.96 eV, so neither is given as a value."]}, "run_times": {"this_property": ["Our DFT code, r²SCAN+rVV10 single point with density of states (10 atoms, 5×5×5 k-mesh, 10×10×10 k-mesh for the density of states): 13 s on 16 vCPUs (AMD EPYC)."]}}